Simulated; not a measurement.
{"material": "amorphous PrYO₃ on 4H-SiC", "family": "amorphous insulators on GaN and silicon carbide", "design": {"channel": "4H-SiC", "host": "Y", "guest": "Pr", "share": 0.5, "nitrogen": 0}, "what": "one cell of amorphous PrYO₃", "formula": "Pr19Y19O57", "method": "Quenched from the melt with the learned potential PET-MAD, which also gave the vibrations, and relaxed with its cell in r²SCAN (our DFT code). The gap with vibrations is from one snapshot, so its difference from the gap at rest is noisy. A gap is at Γ. It passes over one filled level for every 20 anions, and up to as many empty ones that are spread over fewer than ten atoms. The optical permittivity is from r²SCAN in VASP.", "check_against_measurements": {"summary": "Barriers for holes were compared with 18 photoemission values from three groups, mostly of simple oxides on GaN. A change of insulator within one group's values was 0.63 eV off, against 1.03 eV for predicting no change, but among the metal oxides alone it was hardly better than predicting no change. Barriers for electrons failed the same check (1.6 eV off, no better than no change), and oxynitrides, the interface's own dipole and the other properties are unchecked.", "properties": {"barrier for holes": {"bar": "missed, with an error in a change of 0.63 eV, where 0.5 was allowed and predicting no change gives 1.03", "least_change_taken_as_resolved": "0.65 eV"}}, "failed": {"barrier for electrons": "an error in a change of 1.63 eV, against a bar of 0.50 and 1.60 for predicting no change"}}, "known_limit": "Against 12 measured cases on GaN and SiC, ten of this method's conduction edges were within about 0.8 eV, as often high as low. MgO's was about 3 eV too low, and that of an oxide of Al and Ti 1.5 eV too high. So a change in the barrier for electrons between insulators was no better than predicting none. Where our DFT code holds a lanthanide's 4f shell in the core, it uses pslibrary's PAW files with an added f projector. That projector was set by agreement with VASP, so a repeat in VASP isn't wholly independent.", "caveats": ["The learned potential treated Pr as La. DFT has Pr with its 4f shell in the core, so the edges leave out any 4f levels.", "By our own rule, a cell is partly crystallised if its cations' strongest Bragg peak is over half a perfect crystal's. Glassy ones have 0.15 to 0.4 of it, and some lie between.", "The hybrid's gaps of these glasses can miss those of real films by about 2 eV either way. Silica's is 9.9 eV against a measured 8.9 (Afanas'ev and Stesmans, 2000), and MgO's barriers on GaN are 2.3 eV for holes and 0.1 for electrons, against a measured 1.2 and 2.8 (Supardan and colleagues, 2019)."], "quench_ps": 13.8, "partly_crystallised": true, "density_g_cm3": 5.72, "optical_permittivity_zz": 4.072, "gap_ev": {"r2scan": 3.732, "hse06": 4.68, "dielectric_dependent_pbe0": 5.375, "dielectric_dependent_pbe0_with_vibrations": 5.213}, "cations": {"Pr": {"anions_around": 6.316, "median_bond_angstrom": 2.444}, "Y": {"anions_around": 6.0, "median_bond_angstrom": 2.272}}, "largest_force_left_ev_angstrom": 0.031, "structure_from_learned_potential": {"lattice_angstrom": [[11.582, 0.0, 0.0], [0.0, 11.582, 0.0], [0.0, 0.0, 11.582]], "sites_fractional": [["O", 0.548, 0.1977, 0.635], ["Y", 0.2669, 0.9581, 0.9145], ["Y", 0.251, 0.8645, 0.6327], ["O", 0.0223, 0.4268, 0.4346], ["Pr", 0.115, 0.3474, 0.8029], ["Pr", 0.414, 0.446, 0.8768], ["O", 0.3888, 0.9185, 0.2868], ["O", 0.8527, 0.6308, 0.6986], ["O", 0.8367, 0.283, 0.0283], ["O", 0.1804, 0.9212, 0.4576], ["Pr", 0.0185, 0.8452, 0.0707], ["O", 0.6318, 0.3684, 0.8601], ["Y", 0.7204, 0.1894, 0.5462], ["O", 0.9853, 0.0559, 0.3341], ["Y", 0.9615, 0.4568, 0.0325], ["Pr", 0.2479, 0.6473, 0.0485], ["Pr", 0.7811, 0.8247, 0.6922], ["O", 0.3419, 0.3616, 0.6874], ["Pr", 0.2236, 0.4593, 0.52], ["O", 0.2092, 0.5167, 0.8909], ["Y", 0.5042, 0.7482, 0.8899], ["Pr", 0.4819, 0.5472, 0.3151], ["O", 0.9122, 0.7337, 0.289], ["O", 0.6186, 0.7264, 0.2845], ["O", 0.9734, 0.6506, 0.0142], ["O", 0.1939, 0.0202, 0.7413], ["O", 0.4017, 0.0981, 0.8713], ["O", 0.4295, 0.6037, 0.9843], ["Y", 0.7992, 0.2393, 0.8318], ["O", 0.8365, 0.2403, 0.3995], ["Pr", 0.2294, 0.0456, 0.272], ["O", 0.1296, 0.2435, 0.5687], ["O", 0.4423, 0.5373, 0.5207], ["O", 0.8676, 0.8739, 0.5179], ["O", 0.0913, 0.5038, 0.6641], ["O", 0.415, 0.9859, 0.6377], ["O", 0.4432, 0.3424, 0.0399], ["O", 0.658, 0.1218, 0.9135], ["Y", 0.253, 0.3416, 0.1586], ["Y", 0.7448, 0.5163, 0.8155], ["Pr", 0.7632, 0.6492, 0.1395], ["Pr", 0.4922, 0.9526, 0.4591], ["O", 0.155, 0.0199, 0.0539], ["O", 0.1743, 0.6196, 0.4146], ["O", 0.8806, 0.9972, 0.1031], ["Y", 0.9131, 0.4741, 0.5941], ["O", 0.8864, 0.4782, 0.2077], ["Pr", 0.5473, 0.3973, 0.6254], ["Y", 0.0291, 0.566, 0.3019], ["O", 0.1315, 0.8362, 0.2345], ["O", 0.3659, 0.1265, 0.4353], ["O", 0.3733, 0.7849, 0.5018], ["O", 0.0742, 0.8147, 0.682], ["O", 0.6225, 0.8828, 0.8049], ["O", 0.3607, 0.1735, 0.1913], ["Y", 0.7588, 0.4, 0.3312], ["Pr", 0.756, 0.7255, 0.4256], ["O", 0.6346, 0.2395, 0.2012], ["O", 0.9818, 0.1684, 0.8472], ["O", 0.161, 0.796, 0.9356], ["Pr", 0.4899, 0.1341, 0.0479], ["O", 0.3739, 0.6818, 0.2167], ["O", 0.4092, 0.8708, 0.0046], ["O", 0.9286, 0.4247, 0.8326], ["Y", 0.5056, 0.8299, 0.1651], ["Pr", 0.9954, 0.0079, 0.7254], ["Y", 0.2684, 0.7689, 0.3487], ["O", 0.6166, 0.9909, 0.1453], ["Y", 0.4826, 0.2362, 0.3353], ["O", 0.6417, 0.4904, 0.2069], ["O", 0.8981, 0.8842, 0.8561], ["O", 0.1251, 0.233, 0.2434], ["Y", 0.5496, 0.0561, 0.7618], ["O", 0.365, 0.7621, 0.7545], ["Pr", 0.7348, 0.9444, 0.9749], ["O", 0.359, 0.3888, 0.3164], ["Y", 0.6576, 0.3683, 0.0563], ["O", 0.6224, 0.7977, 0.5588], ["O", 0.5714, 0.5918, 0.7617], ["O", 0.633, 0.089, 0.408], ["O", 0.6438, 0.7675, 0.0286], ["Y", 0.4798, 0.6927, 0.6205], ["Pr", 0.3103, 0.1614, 0.6273], ["Y", 0.0276, 0.2339, 0.4055], ["Pr", 0.0086, 0.1612, 0.0583], ["O", 0.602, 0.3502, 0.4391], ["Pr", 0.0545, 0.6657, 0.8035], ["O", 0.113, 0.3218, 0.005], ["O", 0.7703, 0.3553, 0.6576], ["O", 0.7853, 0.0889, 0.6924], ["O", 0.1433, 0.5081, 0.1631], ["Pr", 0.7622, 0.0893, 0.2546], ["O", 0.7641, 0.5187, 0.9964], ["Y", 0.0085, 0.885, 0.3911], ["O", 0.7976, 0.5356, 0.4549]]}, "structure_after_r2scan": {"lattice_angstrom": [[11.049, -0.014, -0.091], [-0.014, 11.871, 0.034], [-0.091, 0.034, 11.684]], "sites_fractional": [["O", 0.5407, 0.198, 0.638], ["Y", 0.2713, 0.9539, 0.9031], ["Y", 0.2404, 0.8673, 0.6286], ["O", 0.0292, 0.4207, 0.4336], ["Pr", 0.1198, 0.3496, 0.7975], ["Pr", 0.4159, 0.4548, 0.8806], ["O", 0.3886, 0.9162, 0.2905], ["O", 0.8513, 0.6302, 0.697], ["O", 0.8406, 0.2877, 0.0212], ["O", 0.1709, 0.9131, 0.4534], ["Pr", 0.0206, 0.8518, 0.0556], ["O", 0.6316, 0.3717, 0.8597], ["Y", 0.7166, 0.1923, 0.5427], ["O", 0.9858, 0.0596, 0.3416], ["Y", 0.9707, 0.458, 0.0324], ["Pr", 0.2408, 0.6432, 0.0516], ["Pr", 0.7978, 0.8206, 0.694], ["O", 0.3407, 0.364, 0.6967], ["Pr", 0.2298, 0.4546, 0.5206], ["O", 0.2064, 0.5199, 0.8907], ["Y", 0.5068, 0.7507, 0.8925], ["Pr", 0.4674, 0.5481, 0.317], ["O", 0.9075, 0.7202, 0.2934], ["O", 0.6172, 0.7264, 0.2889], ["O", 0.9855, 0.6504, 0.0101], ["O", 0.1941, 0.0217, 0.7323], ["O", 0.4028, 0.097, 0.8611], ["O", 0.4334, 0.6103, 0.9882], ["Y", 0.7934, 0.2456, 0.8322], ["O", 0.841, 0.2406, 0.4025], ["Pr", 0.2224, 0.0414, 0.2698], ["O", 0.1261, 0.2504, 0.5816], ["O", 0.4442, 0.5374, 0.5209], ["O", 0.8575, 0.8705, 0.5099], ["O", 0.0978, 0.5103, 0.6612], ["O", 0.4178, 0.9823, 0.6372], ["O", 0.4458, 0.3388, 0.0389], ["O", 0.6607, 0.1223, 0.9139], ["Y", 0.2551, 0.3351, 0.1552], ["Y", 0.7468, 0.5196, 0.8213], ["Pr", 0.7599, 0.6437, 0.1489], ["Pr", 0.4929, 0.9468, 0.4627], ["O", 0.1584, 0.0167, 0.0408], ["O", 0.1872, 0.6109, 0.405], ["O", 0.886, 0.0029, 0.1084], ["Y", 0.914, 0.4712, 0.5946], ["O", 0.8839, 0.4707, 0.2045], ["Pr", 0.5486, 0.3959, 0.63], ["Y", 0.0286, 0.5569, 0.3041], ["O", 0.1251, 0.8451, 0.2296], ["O", 0.3499, 0.1239, 0.4357], ["O", 0.3677, 0.7831, 0.5039], ["O", 0.0555, 0.8195, 0.6857], ["O", 0.6321, 0.8782, 0.8062], ["O", 0.3612, 0.1699, 0.1912], ["Y", 0.7549, 0.3934, 0.3304], ["Pr", 0.7523, 0.7142, 0.435], ["O", 0.6466, 0.2495, 0.2088], ["O", 0.9858, 0.1796, 0.841], ["O", 0.1711, 0.7924, 0.9333], ["Pr", 0.4869, 0.1343, 0.0399], ["O", 0.3687, 0.6872, 0.2137], ["O", 0.4254, 0.8841, 0.9986], ["O", 0.9317, 0.4332, 0.8308], ["Y", 0.5067, 0.834, 0.1667], ["Pr", 0.9878, 0.0216, 0.7271], ["Y", 0.263, 0.771, 0.3476], ["O", 0.6139, 0.9988, 0.1476], ["Y", 0.4783, 0.2286, 0.3381], ["O", 0.6312, 0.4918, 0.2119], ["O", 0.9034, 0.9043, 0.866], ["O", 0.1162, 0.227, 0.2324], ["Y", 0.5616, 0.0509, 0.7574], ["O", 0.3585, 0.7669, 0.7552], ["Pr", 0.7317, 0.9477, 0.9803], ["O", 0.3534, 0.3825, 0.3213], ["Y", 0.6585, 0.3722, 0.0608], ["O", 0.6221, 0.7937, 0.5672], ["O", 0.5611, 0.5845, 0.7654], ["O", 0.6294, 0.0882, 0.4083], ["O", 0.6526, 0.7716, 0.0357], ["Y", 0.4739, 0.6906, 0.6242], ["Pr", 0.316, 0.1595, 0.6333], ["Y", 0.0368, 0.2328, 0.407], ["Pr", 0.0134, 0.1636, 0.0472], ["O", 0.6018, 0.3398, 0.4462], ["Pr", 0.0637, 0.6593, 0.8027], ["O", 0.1275, 0.3215, 0.9995], ["O", 0.7696, 0.3535, 0.6573], ["O", 0.7771, 0.0916, 0.6922], ["O", 0.142, 0.5007, 0.1602], ["Pr", 0.7672, 0.0945, 0.257], ["O", 0.7629, 0.5208, 0.999], ["Y", 0.9951, 0.8857, 0.3806], ["O", 0.7995, 0.5286, 0.4526]]}, "run_times": ["r²SCAN and HSE06 on the channel's crystal in our DFT code (8 atoms): 8 s on 16 vCPUs (Intel Xeon).", "melt, quench and vibrations of the glass with PET-MAD, 6 runs (95 atoms): 1,879 to 1,915 s each on 4 vCPUs (AMD EPYC).", "r²SCAN relaxation of the glass in our DFT code, 6 runs (95 atoms): 164 to 748 s each on 16 vCPUs (AMD EPYC, Intel Xeon).", "levels of the glass in our DFT code, once with HSE06 and twice with dielectric-dependent PBE0, 6 runs (95 atoms): 259 to 414 s each on 16 vCPUs (AMD EPYC).", "melt and quench of the insulator on the channel with PET-MAD, 10 runs (270 atoms): 901 to 5,745 s each on 16 vCPUs (AMD EPYC, Intel Xeon).", "r²SCAN relaxation of the stack in our DFT code, 10 runs (366 atoms): 202 to 767 s each on 16 vCPUs (AMD EPYC, Intel Xeon)."]}